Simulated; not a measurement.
{"formula": "Nb2S2IBr", "space_group": "Imm2", "property": "Bader charges", "method": {"name": "r²SCAN+rVV10, with Bader's analysis of the density", "program": "our DFT code", "known_error": "In our tests on over 100 crystals, our DFT code's and VASP's mean charges of an element differed by 0.01 e in the median, and by about 0.3 e at most, in perchlorates, where our DFT code's match a calculation with all the electrons."}, "notes": ["Sites are numbered by element in the order of the structure's list, and are given only where an element's atoms differ by 0.05 e or more.", "A Bader charge is not an oxidation state: in a salt it's usually smaller, and in an alloy it also counts how the atoms share the space.", "Our own script averages the atoms' charges, and gives any maximum of the density on a bond between two like atoms of a non-metal or metalloid to those atoms.", "The values leave out spin–orbit coupling."], "caution": "The crystal's structure or ground state is in some doubt; see the notes after the results.", "values": {"mean_charges_e": {"Nb": 1.47, "S": -0.92, "I": -0.48, "Br": -0.62}, "charges_of_unlike_sites_e": {"Nb1": 1.56, "Nb2": 1.38}, "mean_basin_volumes_Å3": {"Nb": 13.9, "S": 25.5, "I": 35.1, "Br": 29.2}}, "structure": {"cell": {"a": 7.543, "b": 7.368, "c": 10.301}, "sites": [["Nb", "4c", 0.2144, 0, 0], ["Nb", "4d", 0, 0.1851, 0.1909], ["S", "4c", 0.2641, 0, 0.2286], ["S", "4d", 0, 0.234, 0.9589], ["I", "4c", 0.2529, 0, 0.7105], ["Br", "4d", 0, 0.2588, 0.465]], "relaxed_in": "r²SCAN+rVV10", "starting_structure": "a calculated one, made by putting other elements into a structure from the Materials Project or the Crystallography Open Database and relaxing it with the learned potential PET-OMat"}, "ground_state": {"method": "r²SCAN+rVV10", "program": "our DFT code", "energy_above_hull_meV_per_atom": 17, "magnetic_order": "none"}, "notes_on_the_results": {"notes": ["The remaining notes are on the crystal's structure and ground state.", "In r²SCAN+rVV10, a gap as narrow as this crystal's is often half the real one, or less."]}, "run_times": {"this_property": ["Our DFT code, r²SCAN+rVV10 single point with Bader charges (12 atoms, 5×5×5 k-mesh): 26 s on 4 vCPUs (AMD EPYC)."]}}